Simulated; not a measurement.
{"formula": "Tm(OH)2Cl", "space_group": "P2_1/m", "property": "effective masses", "method": {"name": "r²SCAN+rVV10 without spin–orbit coupling or phonons, as the bare bands' conductivity masses, averaged over each edge's carriers at 300 K", "program": "Our DFT code and BoltzTraP2 26.3.1", "known_error": "We have no test with 4f electrons in the core, and in our tests against HSE06 with spin–orbit coupling, r²SCAN's mean masses were 8% off for the electrons of 12 semiconductors and 13% off for the holes of nine, which were mostly too light."}, "notes": ["The layers lie in the ab plane.", "A carrier's mass is the harmonic mean over directions.", "The distance to the next band is the least at one k-point, among the states within 0.1 eV of the edge.", "Real 4f levels, which are left out, can lie within the gap, and then take the place of a band edge.", "The remaining notes are on the crystal's structure and ground state.", "Tm is calculated as trivalent, with its 4f electrons held in the core, so their moment and levels are left out. Its PAW file is pslibrary's, regenerated with an added f projector that was set by agreement with VASP.", "Tm's empty 4f level may really lie below the conduction band, and narrow the gap.", "The gap in r²SCAN+rVV10 is usually too narrow, unless a real 4f level lies inside it."], "structure": {"cell": {"a": 6.102, "b": 3.512, "c": 6.523, "beta": 105.54}, "sites": [["Tm", "2e", 0.2183, 0.25, 0.3917], ["O", "2e", 0.0454, 0.25, 0.6603], ["O", "2e", 0.6048, 0.25, 0.408], ["H", "2e", 0.1375, 0.25, 0.8066], ["H", "2e", 0.6255, 0.25, 0.2658], ["Cl", "2e", 0.7281, 0.25, 0.9256]], "relaxed_in": "r²SCAN+rVV10", "starting_structure": "a measured one from the Crystallography Open Database"}, "values": {"electron_mass_mₑ": 1.0, "electron_masses_by_direction_mₑ": {"along b": 0.8, "at 8° from [101]": 0.85, "at 12° from [10−1]": 1.9}, "electron_mass_within_layers_mₑ": 1.0, "electron_density_of_states_mass_mₑ": 1.0, "effective_density_of_conduction_states_at_300_K_per_cm3": 2.7e+19, "conduction_bottom_at": "Γ", "distance_to_the_next_conduction_band_eV": 0.72, "hole_mass_mₑ": 1.5, "hole_masses_by_direction_mₑ": {"at 8° from a": 0.7, "at 8° from the normal to the ab plane": 3.4, "along b": 4.1}, "hole_mass_within_layers_mₑ": 1.2, "hole_density_of_states_mass_mₑ": 2.1, "effective_density_of_valence_states_at_300_K_per_cm3": 7.4e+19, "valence_top_at": "Γ", "distance_to_the_next_valence_band_eV": 0.16}, "ground_state": {"method": "r²SCAN+rVV10", "program": "our DFT code", "energy_above_hull_meV_per_atom": 0, "magnetic_order_without_4f_moments": "none"}, "run_times": {"this_property": ["Our DFT code, r²SCAN+rVV10 single point with band energies, 5 runs (12 atoms, 72 k-points): from 5 s (bands at 113 k-points) to 9 s (bands at 320 k-points) on 16 vCPUs (AMD EPYC), summing to 39 s.", "BoltzTraP2, band interpolation and Boltzmann transport (12 atoms, 3 bands, 625 irreducible k-points): 8 s on 4 vCPUs (Intel Xeon).", "Together these used 11 vCPU-minutes."]}}